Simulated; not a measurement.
{"formula": "YbBi2S4", "space_group": "Pnma", "property": "band gap", "method": {"name": "HSE06, without phonons or spin–orbit coupling", "program": "dft", "known_error": "In our tests on two compounds of divalent ytterbium, HSE06's gap without spin–orbit coupling was 0.3 and 0.85 eV narrower than the measured one."}, "notes": ["Spin–orbit coupling, which is left out, may narrow or close this gap.", "In our tests on 266 insulators with bismuth, it took 0.45 eV off the gap in the median, and up to 1.7.", "HSE06's band edges were sought on its k-mesh, at points where the ground state's bands lie at or near their edges, and where its own levels pointed to a narrower gap. So a place that symmetry doesn't fix is usually taken from those bands, and is only rough.", "Coordinates of k are in the reciprocal axes of the conventional cell.", "The remaining notes are on the crystal's structure and ground state.", "r²SCAN binds trivalent Yb too weakly, by about 0.6 eV for each Yb atom beyond its usual error, and divalent YbCl₂ by 0.4, in our tests against measurement.", "r²SCAN puts ytterbium's filled 4f states too high, so the real gap may be much wider than r²SCAN's."], "values": {"band_gap_eV": 1.12, "gap_type": "indirect", "valence_top_at": "near k = (0, 0.17, 0)", "conduction_bottom_at": "near k = (0.39, 0, 0)", "least_direct_gap_eV": 1.18, "least_direct_gap_at": "near k = (0.39, 0, 0)", "band_gap_with_spin_orbit_eV": null}, "structure": {"cell": {"a": 11.772, "b": 3.96, "c": 14.359}, "sites": [["Yb", "4c", 0.2355, 0.25, 0.1477], ["Bi", "4c", 0.3866, 0.25, 0.4057], ["Bi", "4c", 0.437, 0.25, 0.8914], ["S", "4c", 0.1826, 0.25, 0.5166], ["S", "4c", 0.2504, 0.25, 0.7919], ["S", "4c", 0.4411, 0.25, 0.5922], ["S", "4c", 0.4694, 0.25, 0.2068]], "relaxed_in": "r²SCAN", "starting_structure": "a calculated one from the Materials Project"}, "ground_state": {"method": "r²SCAN", "program": "dft", "energy_above_hull_meV_per_atom": 58, "band_gap_eV": 0.16, "band_gap_with_spin_orbit_eV": 0.0, "magnetic_order": "none"}, "notes_on_the_results": {"notes": ["HSE06 with spin–orbit coupling gave no result. By the plan of the DFT code, the quick way to the hybrid's levels with spin–orbit coupling needs more memory than this cell's run had here, and no run with more gave a result. Another build or program may need far less.", "The remaining notes are on the crystal's structure and ground state.", "Spin–orbit coupling takes the ground state's density of states at the Fermi level from 0.00 to 2.72 per eV per atom."]}, "run_times": {"this_property": ["HSE06 single point with band energies (28 atoms, 24 k-points, bands at 9 k-points): 10 min on 32 vCPUs (AMD EPYC).", "HSE06 single point with band energies (28 atoms, 6 k-points, bands at 11 k-points): 8.5 min on 16 vCPUs (AMD EPYC).", "HSE06+SOC single point with band energies (28 atoms, 24 k-points, bands at 3 k-points): 5.6 h on 16 vCPUs (AMD EPYC).", "The DFT code, check of an input that wasn't run, unfinished: 39 s on 32 vCPUs (AMD EPYC).", "r²SCAN+SOC single point with band energies (28 atoms, 24 k-points, with a search for the band edges over many further k-points): 83 s on 16 vCPUs (Intel Xeon).", "Together these used 99 vCPU-hours.", "Of these, the runs added for a study of the band edges with spin–orbit coupling (methods run: r²SCAN+SOC) used 22 vCPU-minutes.", "A calculation may also rest on runs that weren't added for it."]}}